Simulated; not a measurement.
{"formula": "La4AsSeS2", "space_group": "P2/m", "property": "orbital make-up of the electronic states", "method": {"name": "r²SCAN+rVV10, with Löwdin's projections of the states", "program": "our DFT code", "known_error": "In our tests on 61 crystals, our DFT code and VASP agreed within 0.05 eV on a centre and 1 point on a share nine times in ten, but another choice of orbitals often changes a share by 10 to 60% of itself, and typically moves a centre by 0.1 eV, or by 0.3 for an early metal's d and 0.7 for a metal's p."}, "notes": ["Our DFT code projects the states on free atoms' orbitals, made orthogonal by Löwdin's method, and our own script averages over energy, so counts and shares are approximate.", "A shell's centre is the mean energy of the middle 80% of its filled states, over all its element's atoms, and its marks are the means around their 10% and 90% points. Its count includes its share of the bonds, so a formally empty shell has one too.", "Energies are from the Fermi level, and states are counted down to −12 eV, or −17 for La 5d, As 4s, As 4p, Se 4p and S 3p. A shell may have gaps between its marks, so its centre is a mean and needn't be a level. Weight in a distant band can pull a mark far out, and the centre too.", "Densities of states are of both spins, and are converged to about 5%, except beside narrow peaks and in dips. Those at the Fermi level are averaged over about 0.1 eV, so beside a steep edge they take in its tail.", "The rest of the states lies in shells that aren't named, such as most elements' outer s, or in no orbital, as between the atoms. Most metals' empty p shells aren't projected on, so their neighbours' counts and shares take in part of that weight.", "The d shell of La is wide enough to take in part of the neighbours' states, so its weight in the filled states and at the Fermi level can be too high.", "The f shell of La is empty in the free atom, so its count is mixed in from other states, and its weight in the filled states and at the Fermi level depends much on the projection.", "These states are calculated without spin–orbit coupling, which would split Se 4p."], "values": {"filled_shells": {"La 5d": {"electrons_per_atom": 2.0, "centre_eV": null, "lower_mark_eV": null, "upper_mark_eV": -0.4}, "La 4f": {"electrons_per_atom": 0.2, "centre_eV": -2.4, "lower_mark_eV": -4.8, "upper_mark_eV": -0.2}, "As 4s": {"electrons_per_atom": 1.4, "centre_eV": -10.62, "lower_mark_eV": -10.7, "upper_mark_eV": -10.6}, "As 4p": {"electrons_per_atom": 3.7, "centre_eV": -2.66, "lower_mark_eV": -3.4, "upper_mark_eV": -2.3}, "Se 4p": {"electrons_per_atom": 4.5, "centre_eV": -4.24, "lower_mark_eV": -5.2, "upper_mark_eV": -3.7}, "S 3p": {"electrons_per_atom": 4.5, "centre_eV": -4.65, "lower_mark_eV": -5.3, "upper_mark_eV": -3.8}}, "states_at_the_fermi_level_per_eV_per_atom": 0.45, "mean_states_per_eV_per_atom_in_ranges_from_the_fermi_level": {"−1.5 to 0 eV": 0.25, "−0.3 to 0 eV": 0.37, "0 to 0.3 eV": 0.54, "0 to 1.5 eV": 0.86}, "shares_at_the_fermi_level_percent": {"La 5d": 72, "La 4f": 16, "S 3p": 3, "As 4p": 3, "Se 4p": 2, "the rest": 5}, "states_at_the_fermi_level_per_eV_per_atom_of_its_element": {"La 5d": 0.65, "La 4f": 0.15, "As 4s": 0.001, "As 4p": 0.092, "Se 4p": 0.064, "S 3p": 0.048}}, "structure": {"cell": {"a": 7.333, "b": 4.244, "c": 7.353, "beta": 109.44}, "sites": [["La", "2m", 0.2618, 0, 0.7589], ["La", "2n", 0.2577, 0.5, 0.248], ["As", "1a", 0, 0, 0], ["Se", "1f", 0, 0.5, 0.5], ["S", "1e", 0.5, 0.5, 0], ["S", "1g", 0.5, 0, 0.5]], "relaxed_in": "r²SCAN+rVV10", "starting_structure": "a calculated one from the Alexandria database"}, "ground_state": {"method": "r²SCAN+rVV10", "program": "our DFT code", "energy_above_hull_meV_per_atom": 10, "magnetic_order": "none"}, "notes_on_the_results": {"notes": ["Part of La 5d lies far down, among the s bands, which pull its lower mark down to −9.2 eV, and can pull its centre too, which comes out at −3.28 eV, so neither is given as a value.", "Within 1.5 eV of the Fermi level the density of states, per eV and atom and averaged over about 0.1 eV, is highest (2.54) at the upper end of that range. Within 1.5 eV of the Fermi level it is lowest (0.046) at the lower end of that range."]}, "run_times": {"this_property": ["Our DFT code, r²SCAN+rVV10 single point with density of states (8 atoms, 225 k-points, 1,600-point k-mesh for the density of states): 46 s on 16 vCPUs (AMD EPYC)."]}}